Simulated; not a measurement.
{"formula": "MnInAlTe4", "space_group": "I-4", "property": "surface energy and band edges", "of": {"face": "(1 0 0)", "termination": "half a plane of Te, with MnInAl at 1.61 Å beneath it as cut"}, "method": {"name": "r²SCAN+rVV10 on a slab, with HSE06 for the band edges that are marked so", "program": "dft", "known_error": "Magnets with a gap are untested, and on ten faces of other crystals ionisation energies were on average 0.8 eV too low in r²SCAN and 0.4 eV off in HSE06, and up to 1.7 and 1.1 too low."}, "notes": ["The slab was started in the crystal's magnetic order, and no other was tried at the face.", "The band edges are the crystal's own, and leave out the face's states in the gap.", "The moments are sizes, for each element's outermost atoms, however deep those lie. Each is within a sphere whose radius is about 0.4 of its atom's shortest bond, so a change in that bond at the face changes the value by that alone.", "The cut leaves half of one plane on each side, and a face that ends in a whole plane can have very different values.", "The cut breaks 2.7 In–Te (2.80 Å) and 2.7 Mn–Te (2.73 Å) bonds per nm², for the two new faces together.", "The slab's atoms weren't shaken in DFT, so any distortion that orders the orbitals at the face may have been missed. In our tests with a U on six faces whose ions have a choice of orbitals, shaking lowered two surface energies, by 12 and 23%.", "The slab is bare and stoichiometric. A learned potential (PET-OMat) chose its cut and starting positions, from which r²SCAN+rVV10 relaxed it, with its middle held. A reconstruction may have been missed.", "The remaining notes are on the crystal's structure and ground state.", "Without a U, the gap in r²SCAN+rVV10 of a compound with moments on an open d shell can be several times too narrow.", "With spin–orbit coupling a gap in r²SCAN+rVV10 is usually too narrow, so it needn't be nearer the real one than the gap without.", "r²SCAN+rVV10 can choose the wrong magnetic order, or give one to a crystal that really has none."], "structure": {"cell": {"a": 6.228, "c": 11.97}, "sites": [["Mn", "2a", 0, 0, 0], ["In", "2b", 0, 0, 0.5], ["Al", "2c", 0, 0.5, 0.25], ["Te", "8g", 0.2363, 0.2533, 0.8603]], "relaxed_in": "r²SCAN+rVV10", "starting_structure": "a calculated one, made by putting other elements into a structure from the Materials Project or the Crystallography Open Database and relaxing it with the learned potential PET-OMat", "slab": {"atoms": 84, "thickness_A": 18.7, "surface_cell": {"a": 12.46, "b": 13.49, "gamma": 117.5}}}, "values": {"surface_energy_J_per_m2": 0.55, "ionisation_energy_eV": 6.05, "electron_affinity_eV": 4.65, "ionisation_energy_hse06_eV": 6.37, "electron_affinity_hse06_eV": 4.42, "gap_at_face_eV": 0.88, "filled_surface_states_above_valence_top_eV": 0.52, "tensile_surface_stress_averaged_over_directions_N_per_m": 0.0, "outer_atoms_move_out_from_slab_middle_A": {"Te": 0.15}, "moment_within_spheres_of_topmost_atoms_μB": {"Mn": 4.33}, "their_moment_within_spheres_in_the_crystal_μB": {"Mn": 4.37}}, "ground_state": {"method": "r²SCAN+rVV10", "program": "dft", "energy_above_hull_meV_per_atom": 0, "magnetic_order": "antiferromagnetic"}, "notes_on_the_results": {"notes": ["The values leave out spin–orbit coupling, which takes the crystal's gap from 1.40 to 1.24 eV, and can move both band edges."]}, "run_times": {"this_property": ["The learned potential PET-OMat, first guess at the structure, which DFT may not use (14 atoms): 8 s on 4 vCPUs (AMD EPYC).", "The learned potential PET-OMat, screening and relaxations of candidate slabs, 5 runs (at most 96 atoms): from 58 s (1 face) to 4.2 min (13 faces) on 16 vCPUs, summing to 9.3 min.", "r²SCAN+rVV10 single point, 30 runs (spin-polarised): from 14 s (14 atoms, 36 k-points) to 26 min (56 atoms, 45 k-points, cell with vacuum) on 16 vCPUs, summing to 2.1 h.", "r²SCAN+rVV10 single point (84 atoms, 25 k-points, spin-polarised, cell with vacuum): 15 min on 32 vCPUs (Intel Xeon).", "r²SCAN+rVV10 relaxation in a fixed cell, 5 runs (spin-polarised, cell with vacuum): from 5.0 min (84 atoms, 4 k-points, 5 steps) to 16 min (84 atoms, 9 k-points, 6 steps) on 16 vCPUs (Intel Xeon), summing to 46 min.", "HSE06 single point with band energies (14 atoms, 18 k-points, bands at 5 k-points, spin-polarised): 92 s on 16 vCPUs (Intel Xeon).", "r²SCAN+rVV10 single point with band energies, 2 runs (spin-polarised): 28 s (14 atoms, 18 k-points, bands at 1 k-point) and 17 min (84 atoms, 4 k-points, bands at 14 k-points, cell with vacuum) on 16 vCPUs (Intel Xeon).", "HSE06 single point, 2 runs (56 atoms, spin-polarised, cell with vacuum): 2.2 min (1 k-point) and 12 min (4 k-points) on 16 vCPUs.", "Together these used 65 vCPU-hours.", "These runs were for 8 cuts of its faces together."]}}